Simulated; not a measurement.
{"formula": "RbHBrCl", "space_group": "Cm", "property": "effective masses", "method": {"name": "r²SCAN+rVV10 without spin–orbit coupling or phonons, as the bare bands' conductivity masses, averaged over each edge's carriers at 300 K", "program": "The DFT code and BoltzTraP2 26.3.1", "known_error": "In our tests against HSE06 with spin–orbit coupling, r²SCAN's mean masses were 8% off for the electrons of 12 semiconductors and 13% off for the holes of nine, which were mostly too light."}, "notes": ["A carrier's mass is the harmonic mean over directions.", "The distance to the next band is the least at one k-point, among the states within 0.1 eV of the edge.", "Coordinates of k are in the reciprocal axes of the conventional cell.", "The remaining notes are on the crystal's structure and ground state.", "The gap of a halide in r²SCAN+rVV10 is typically 25 to 35% too narrow, by our tests."], "caution": "Some of these results are doubtful; see the notes after them.", "structure": {"cell": {"a": 11.474, "b": 4.732, "c": 4.904, "beta": 105.19}, "sites": [["Rb", "2a", 0, 0, 0], ["H", "2a", 0.3912, 0, 0.2678], ["Br", "2a", 0.5489, 0, 0.5392], ["Cl", "2a", 0.2921, 0, 0.0313]], "relaxed_in": "r²SCAN+rVV10", "starting_structure": "a calculated one from the Alexandria database"}, "values": {"electron_mass_mₑ": 0.45, "electron_masses_by_direction_mₑ": {"at 18° from [101]": 0.4, "along b": 0.48, "at 27° from [10−1]": 0.51}, "electron_density_of_states_mass_mₑ": 0.45, "effective_density_of_conduction_states_at_300_K_per_cm3": 7.6e+18, "conduction_bottom_at": "Γ", "distance_to_the_next_conduction_band_eV": 1.46, "hole_mass_mₑ": 2.9, "hole_masses_by_direction_mₑ": {"at 27° from [101]": 1.6, "along b": 3.0, "at 18° from [10−1]": 13}, "hole_density_of_states_mass_mₑ": 6.5, "effective_density_of_valence_states_at_300_K_per_cm3": 4.2e+20, "valence_top_at": "zone-boundary point k = (1, 0, 0)", "distance_to_the_next_valence_band_eV": 0.0}, "ground_state": {"method": "r²SCAN+rVV10", "program": "dft", "energy_above_hull_meV_per_atom": 48, "magnetic_order": "none"}, "notes_on_the_results": {"notes": ["HSE06 puts the valence top at Γ, so the holes' masses may differ from these.", "The remaining notes are on the crystal's structure and ground state.", "The crystal's relaxation moved far from the starting structure."]}, "run_times": {"this_property": ["r²SCAN+rVV10 single point with band energies, 2 runs (4 atoms, 75 k-points): 8 s (bands at 257 k-points) and 10 s (bands at 119 k-points) on 4 vCPUs (AMD EPYC).", "r²SCAN+rVV10 single point with band energies, 3 runs (4 atoms, 75 k-points): from 3 s (bands at 295 k-points) to 8 s (bands at 320 k-points) on 16 vCPUs, summing to 17 s.", "BoltzTraP2, band interpolation and Boltzmann transport (4 atoms, 4 bands, 635 irreducible k-points): 9 s on 4 vCPUs (Intel Xeon).", "Together these used 6.3 vCPU-minutes."]}}